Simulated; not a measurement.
{"material": "Pb(111) on ZrO₂(001) (baddeleyite structure)", "family": "metal films on oxides and halides", "design": {"metal": "Pb(111)", "substrate": "ZrO2(001)"}, "interface": "Pb(111) on ZrO₂(001) (baddeleyite structure)", "metal_structure": "fcc", "model": "A clean film on a clean face, at 0 K. It is strained to a common cell with at least six of its atoms to a layer, and never to a smaller one or a multiple of that, even where the two lattices match, so it usually meets the face at many different sites. The work of adhesion is the work to part them, or twice the metal's surface energy if that is less. The contact angle follows from it by the Young–Dupré equation.", "method": "r²SCAN+rVV10 with PAW at 450 eV, in the DFT code. The learned potential PET-MAD searched for the face's reconstruction and the film's placing, and DFT relaxed the lowest that it found, with the ceramic's lower half held and the film's outer layers rigid. There is no dipole correction. Each material's crystal and surface energy, and an insulator's band edges, were calculated once beforehand, and aren't among this design's timed runs.", "check_against_measurements": {"summary": "The work of adhesion was compared with published wetting, mostly read at second hand (Harding 1970, Ogino 1973, Li 1992, Gladkikh 2015, and others). Nearly all is of liquid drops, whose works were divided by 0.78, the median ratio of the liquids' measured tensions to the calculated surface energies. On 46 pairs, changes were 0.73 J/m² off, against 0.84 for predicting none, but changes of substrate alone were no better than predicting none, and Fe, Co and Ni on silica came out about 1 J/m² too low. So the least change is supported only for a change of metal. A single contact angle, fitted to all pairs, does better, at 0.60. Pairs that reacted in the laboratory were left out, though some are allowed here, such as Ti on MgO. The angle was not scored, and the height and the barrier are unchecked. Three pairs that were found later, on Y₂O₃ and BaTiO₃, were missed by 0.4 to 0.6 J/m², and leave those figures nearly as they are. Only 16 of the listed crystals were compared, so the rest are unchecked, as are films of Sb, Bi and compounds.", "properties": {"work of adhesion": {"bar": "missed, with an error in a change of 0.73 J/m² where at most 0.45 was allowed, and 73% of signs right where 80% were needed", "least_change_taken_as_resolved": "0.8 J/m²"}}, "failed": {"a work of adhesion's change between two substrates": "an error in a change of 0.68 J/m², against a bar of 0.45 and 0.60 for predicting no change"}}, "known_limit": "The work to part is the strained film's, while the metal's surface energy is the unstrained one. The contact angle, the cap on the work of adhesion and any interface energy therefore mix the two, and may be biased where the strain changes the film's area by over 5%, as it does in this cell. The size of that bias wasn't calculated.", "work_of_adhesion_J_per_m2": 0.46, "work_to_part_J_per_m2": 0.46, "work_to_part_before_sides_relax_J_per_m2": 0.52, "work_to_part_by_PET_MAD_J_per_m2": 0.29, "given_back_as_sides_relax_J_per_m2": {"film": 0.03, "ceramic": 0.03}, "contact_angle_degrees": 91, "metal_surface_energy_J_per_m2": 0.47, "ceramic_surface_energy_mean_of_both_faces_J_per_m2": 1.85, "first_layer_above_highest_ceramic_atom_angstrom": 2.45, "first_layer_to_nearest_ceramic_atom": {"Pb–O": {"least_angstrom": 2.49, "mean_angstrom": 3.08, "film_atoms": 12, "film_atoms_near_the_least": 3, "near_means_within_angstrom": 0.35}, "Pb–Zr": {"least_angstrom": 3.49, "mean_angstrom": 3.78, "film_atoms": 12, "film_atoms_near_the_least": 7, "near_means_within_angstrom": 0.35}}, "in_the_top_angstrom_of_a_cell_of_the_bare_face": "2 O and 1 Zr", "area_angstrom2": 134.2, "film_principal_strains": [0.0484, 0.004], "angle_as_laid_between_film_shortest_in_plane_bond_and_face_shortest_repeat_degrees": 14.3, "k_mesh": [4, 2, 1], "electron_barrier_with_HSE06_edges_eV": 1.14, "ceramic_HSE06_gap_on_its_mesh_eV": 5.23, "barrier_range_over_the_middle_atoms_eV": 0.52, "barrier_definition": "The bulk's HSE06 conduction edge, lined up on the electrostatic potential at the slab's middle atoms, less the slab's r²SCAN+rVV10 Fermi level. The range is the span of those atoms' line-ups. That span is between single sites of a thin, relaxed slab, and isn't the mean's error. In 173 test designs the innermost atoms alone moved the mean by at most about 0.25 eV.", "bulk_HSE06_and_r2SCAN_edges_seconds_on_16_CPUs": 103, "crystals": ["ZrO₂ is indexed in P21/c, with a = 5.131 Å, b = 5.232 Å, c = 5.290 Å, β = 99.2°, as DFT relaxed it."], "structure_relaxed_by_PET_MAD": {"cell_angstrom": [[5.131, 5.232, 0.0], [-15.392, 10.465, 0.0], [0.0, 0.0, 32.144]], "elements": ["O", "O", "O", "O", "O", "O", "O", "O", "O", "O", "Zr", "Zr", "Zr", "Zr", "Zr", "Zr", "Zr", "Zr", "Zr", "Zr", "O", "O", "O", "O", "O", "O", "O", "O", "O", "O", "O", "O", "O", "O", "O", "O", "O", "O", "O", "O", "Zr", "Zr", "Zr", "Zr", "Zr", "Zr", "Zr", "Zr", "Zr", "Zr", "O", "O", "O", "O", "O", "O", "O", "O", "O", "O", "O", "O", "O", "O", "O", "O", "O", "O", "O", "O", "Zr", "Zr", "Zr", "Zr", "Zr", "Zr", "Zr", "Zr", "Zr", "Zr", "O", "O", "O", "O", "O", "O", "O", "O", "O", "O", "O", "O", "O", "O", "O", "O", "O", "O", "O", "O", "Zr", "Zr", "Zr", "Zr", "Zr", "Zr", "Zr", "Zr", "Zr", "Zr", "O", "O", "O", "O", "O", "O", "O", "O", "O", "O", "Pb", "Pb", "Pb", "Pb", "Pb", "Pb", "Pb", "Pb", "Pb", "Pb", "Pb", "Pb", "Pb", "Pb", "Pb", "Pb", "Pb", "Pb", "Pb", "Pb", "Pb", "Pb", "Pb", "Pb", "Pb", "Pb", "Pb", "Pb", "Pb", "Pb", "Pb", "Pb", "Pb", "Pb", "Pb", "Pb", "Pb", "Pb", "Pb", "Pb", "Pb", "Pb", "Pb", "Pb", "Pb", "Pb", "Pb", "Pb"], "positions_angstrom": [[-8.759, 11.987, 5.5], [-3.629, 6.755, 5.5], [-8.759, 6.755, 5.5], [-13.89, 11.987, 5.5], [1.502, 6.755, 5.5], [-11.561, 9.428, 5.853], [-1.3, 9.428, 5.853], [-6.431, 9.428, 5.853], [3.831, 4.196, 5.853], [-1.3, 4.196, 5.853], [-9.981, 10.706, 6.418], [-4.851, 5.473, 6.418], [-4.851, 10.706, 6.418], [-15.112, 10.706, 6.418], [0.28, 5.473, 6.418], [-7.605, 13.25, 6.655], [-2.474, 8.018, 6.655], [-7.605, 8.018, 6.655], [2.656, 2.786, 6.655], [-2.474, 2.786, 6.655], [-6.096, 12.016, 7.164], [-0.965, 6.784, 7.164], [-6.096, 6.784, 7.164], [-11.226, 12.016, 7.164], [-0.965, 1.551, 7.164], [-9.188, 14.378, 7.59], [-4.058, 9.145, 7.59], [-9.188, 9.145, 7.59], [1.073, 3.913, 7.59], [-4.058, 3.913, 7.59], [-8.831, 11.688, 8.071], [-3.7, 6.456, 8.071], [-8.831, 6.456, 8.071], [-13.962, 11.688, 8.071], [1.43, 6.456, 8.071], [-11.979, 8.782, 8.598], [-1.718, 8.782, 8.598], [-6.849, 8.782, 8.598], [3.413, 3.55, 8.598], [-1.718, 3.55, 8.598], [-10.307, 7.626, 9.004], [-0.045, 7.626, 9.004], [-5.176, 7.626, 9.004], [-10.307, 12.858, 9.004], [-0.045, 2.394, 9.004], [-13.178, 10.229, 9.369], [-2.917, 10.229, 9.369], [-8.047, 10.229, 9.369], [2.214, 4.996, 9.369], [-2.917, 4.996, 9.369], [-6.39, 11.41, 9.763], [-1.259, 6.177, 9.763], [-6.39, 6.177, 9.763], [-11.52, 11.41, 9.763], [-1.259, 0.945, 9.763], [-9.638, 14.346, 10.402], [-4.507, 9.114, 10.402], [-9.638, 9.114, 10.402], [0.624, 3.881, 10.402], [-4.507, 3.881, 10.402], [-9.179, 11.794, 10.754], [-4.049, 6.561, 10.758], [-9.178, 6.562, 10.753], [1.082, 1.33, 10.756], [1.084, 6.562, 10.752], [-12.396, 9.508, 11.261], [-2.134, 9.507, 11.264], [-7.261, 9.502, 11.262], [2.997, 4.274, 11.268], [-2.132, 4.275, 11.263], [-5.625, 10.692, 11.66], [-0.489, 5.458, 11.664], [-5.619, 5.451, 11.662], [-10.752, 10.688, 11.662], [4.638, 5.458, 11.662], [-8.49, 13.319, 12.027], [-3.354, 8.081, 12.026], [-8.491, 8.086, 12.024], [1.77, 2.853, 12.03], [-3.358, 2.854, 12.028], [-6.817, 12.143, 12.466], [-1.684, 6.909, 12.467], [-6.822, 6.893, 12.488], [-11.952, 12.133, 12.481], [-1.678, 1.676, 12.474], [-9.977, 14.461, 12.997], [-4.84, 9.223, 12.993], [-9.964, 9.226, 12.979], [0.295, 3.992, 12.991], [-4.837, 3.998, 12.986], [-9.607, 11.772, 13.522], [-4.475, 6.541, 13.541], [-9.604, 6.543, 13.517], [0.665, 1.313, 13.532], [0.663, 6.541, 13.513], [-12.698, 8.948, 13.88], [-2.435, 8.935, 13.894], [-7.564, 8.93, 13.893], [2.687, 3.689, 13.907], [-2.439, 3.697, 13.892], [-11.194, 7.685, 14.362], [-0.926, 7.665, 14.369], [-6.064, 7.666, 14.356], [-11.194, 12.897, 14.362], [-0.932, 2.443, 14.364], [-13.937, 10.239, 14.661], [-3.67, 10.246, 14.638], [-8.799, 10.24, 14.661], [1.465, 5.02, 14.658], [-3.673, 4.999, 14.676], [-7.225, 11.527, 15.23], [-2.069, 6.258, 15.234], [-7.238, 6.29, 15.256], [-12.334, 11.491, 15.257], [3.039, 6.284, 15.23], [-10.077, 8.956, 15.561], [-4.92, 3.675, 15.57], [-4.943, 8.967, 15.583], [-10.031, 14.131, 15.584], [0.15, 3.767, 15.587], [-5.942, 12.493, 18.182], [-15.362, 24.766, 18.094], [-9.367, 13.402, 18.037], [-3.394, 15.138, 18.219], [-17.911, 22.089, 18.059], [-13.718, 17.636, 18.047], [-7.635, 19.496, 18.13], [-6.825, 16.011, 17.985], [-17.116, 18.653, 18.176], [-11.021, 20.343, 17.893], [-10.2, 16.844, 18.098], [-14.499, 21.317, 18.168], [-5.384, 14.493, 20.821], [-19.888, 21.512, 20.927], [-8.787, 15.384, 20.821], [-7.921, 11.854, 20.866], [-17.383, 24.068, 20.922], [-13.087, 19.707, 20.782], [-12.204, 16.217, 20.769], [-6.247, 17.971, 20.832], [-16.463, 20.587, 20.812], [-15.639, 17.115, 20.823], [-9.666, 18.847, 20.742], [-13.916, 23.204, 20.875], [-4.768, 16.394, 23.784], [-3.912, 12.906, 23.784], [-8.188, 17.266, 23.784], [-7.333, 13.778, 23.784], [-6.478, 10.29, 23.784], [-12.464, 21.627, 23.784], [-11.608, 18.138, 23.784], [-10.753, 14.65, 23.784], [-15.884, 22.499, 23.784], [-15.029, 19.01, 23.784], [-14.174, 15.522, 23.784], [-18.449, 19.883, 23.784], [-5.908, 12.325, 26.644], [-15.314, 24.534, 26.644], [-9.328, 13.197, 26.644], [-3.342, 14.941, 26.644], [-17.879, 21.917, 26.644], [-13.604, 17.557, 26.644], [-7.618, 19.301, 26.644], [-6.763, 15.813, 26.644], [-17.024, 18.429, 26.644], [-11.038, 20.173, 26.644], [-10.183, 16.685, 26.644], [-14.459, 21.045, 26.644]]}, "structure_relaxed_by_DFT": {"cell_angstrom": [[5.131, 5.232, 0.0], [-15.392, 10.465, 0.0], [0.0, 0.0, 32.144]], "elements": ["O", "O", "O", "O", "O", "O", "O", "O", "O", "O", "Zr", "Zr", "Zr", "Zr", "Zr", "Zr", "Zr", "Zr", "Zr", "Zr", "O", "O", "O", "O", "O", "O", "O", "O", "O", "O", "O", "O", "O", "O", "O", "O", "O", "O", "O", "O", "Zr", "Zr", "Zr", "Zr", "Zr", "Zr", "Zr", "Zr", "Zr", "Zr", "O", "O", "O", "O", "O", "O", "O", "O", "O", "O", "O", "O", "O", "O", "O", "O", "O", "O", "O", "O", "Zr", "Zr", "Zr", "Zr", "Zr", "Zr", "Zr", "Zr", "Zr", "Zr", "O", "O", "O", "O", "O", "O", "O", "O", "O", "O", "O", "O", "O", "O", "O", "O", "O", "O", "O", "O", "Zr", "Zr", "Zr", "Zr", "Zr", "Zr", "Zr", "Zr", "Zr", "Zr", "O", "O", "O", "O", "O", "O", "O", "O", "O", "O", "Pb", "Pb", "Pb", "Pb", "Pb", "Pb", "Pb", "Pb", "Pb", "Pb", "Pb", "Pb", "Pb", "Pb", "Pb", "Pb", "Pb", "Pb", "Pb", "Pb", "Pb", "Pb", "Pb", "Pb", "Pb", "Pb", "Pb", "Pb", "Pb", "Pb", "Pb", "Pb", "Pb", "Pb", "Pb", "Pb", "Pb", "Pb", "Pb", "Pb", "Pb", "Pb", "Pb", "Pb", "Pb", "Pb", "Pb", "Pb"], "positions_angstrom": [[-8.759, 11.987, 5.5], [-3.629, 6.755, 5.5], [-8.759, 6.755, 5.5], [-13.89, 11.987, 5.5], [1.502, 6.755, 5.5], [-11.561, 9.428, 5.853], [-1.3, 9.428, 5.853], [-6.431, 9.428, 5.853], [3.831, 4.196, 5.853], [-1.3, 4.196, 5.853], [-9.981, 10.706, 6.418], [-4.851, 5.473, 6.418], [-4.851, 10.706, 6.418], [-15.112, 10.706, 6.418], [0.28, 5.473, 6.418], [-7.605, 13.25, 6.655], [-2.474, 8.018, 6.655], [-7.605, 8.018, 6.655], [2.656, 2.786, 6.655], [-2.474, 2.786, 6.655], [-6.096, 12.016, 7.164], [-0.965, 6.784, 7.164], [-6.096, 6.784, 7.164], [-11.226, 12.016, 7.164], [-0.965, 1.551, 7.164], [-9.188, 14.378, 7.59], [-4.058, 9.145, 7.59], [-9.188, 9.145, 7.59], [1.073, 3.913, 7.59], [-4.058, 3.913, 7.59], [-8.831, 11.688, 8.071], [-3.7, 6.456, 8.071], [-8.831, 6.456, 8.071], [-13.962, 11.688, 8.071], [1.43, 6.456, 8.071], [-11.979, 8.782, 8.598], [-1.718, 8.782, 8.598], [-6.849, 8.782, 8.598], [3.413, 3.55, 8.598], [-1.718, 3.55, 8.598], [-10.307, 7.626, 9.004], [-0.045, 7.626, 9.004], [-5.176, 7.626, 9.004], [-10.307, 12.858, 9.004], [-0.045, 2.394, 9.004], [-13.178, 10.229, 9.369], [-2.917, 10.229, 9.369], [-8.047, 10.229, 9.369], [2.214, 4.996, 9.369], [-2.917, 4.996, 9.369], [-6.39, 11.41, 9.763], [-1.259, 6.177, 9.763], [-6.39, 6.177, 9.763], [-11.52, 11.41, 9.763], [-1.259, 0.945, 9.763], [-9.638, 14.346, 10.402], [-4.507, 9.114, 10.402], [-9.638, 9.114, 10.402], [0.624, 3.881, 10.402], [-4.507, 3.881, 10.402], [-9.183, 11.801, 10.72], [-4.052, 6.568, 10.724], [-9.182, 6.568, 10.718], [1.077, 1.336, 10.724], [1.08, 6.568, 10.719], [-12.405, 9.522, 11.252], [-2.142, 9.521, 11.255], [-7.269, 9.517, 11.251], [2.988, 4.287, 11.258], [-2.141, 4.288, 11.253], [-5.623, 10.702, 11.676], [-0.49, 5.467, 11.679], [-5.617, 5.461, 11.677], [-10.751, 10.698, 11.676], [4.639, 5.466, 11.677], [-8.496, 13.322, 12.045], [-3.359, 8.084, 12.043], [-8.497, 8.088, 12.038], [1.762, 2.856, 12.044], [-3.364, 2.856, 12.046], [-6.81, 12.168, 12.414], [-1.677, 6.934, 12.419], [-6.811, 6.921, 12.433], [-11.946, 12.161, 12.426], [-1.674, 1.696, 12.426], [-9.994, 14.475, 12.982], [-4.851, 9.237, 12.975], [-9.981, 9.237, 12.961], [0.277, 4.002, 12.976], [-4.854, 4.009, 12.972], [-9.602, 11.778, 13.47], [-4.467, 6.548, 13.493], [-9.596, 6.549, 13.469], [0.667, 1.316, 13.494], [0.667, 6.544, 13.464], [-12.731, 8.929, 13.882], [-2.465, 8.916, 13.898], [-7.594, 8.914, 13.883], [2.653, 3.674, 13.905], [-2.469, 3.674, 13.889], [-11.195, 7.692, 14.356], [-0.922, 7.672, 14.366], [-6.068, 7.671, 14.346], [-11.2, 12.9, 14.35], [-0.94, 2.438, 14.363], [-13.955, 10.243, 14.683], [-3.685, 10.25, 14.654], [-8.811, 10.244, 14.672], [1.438, 5.018, 14.675], [-3.686, 5.004, 14.689], [-7.2, 11.489, 15.152], [-2.035, 6.214, 15.155], [-7.221, 6.258, 15.174], [-12.312, 11.452, 15.171], [3.034, 6.256, 15.161], [-10.084, 8.926, 15.528], [-4.908, 3.634, 15.545], [-4.97, 8.943, 15.541], [-10.04, 14.085, 15.546], [0.118, 3.74, 15.558], [-5.998, 12.464, 18.144], [-15.413, 24.767, 18.019], [-9.343, 13.382, 17.973], [-3.367, 15.197, 18.141], [-17.975, 22.041, 17.983], [-13.73, 17.533, 17.921], [-7.646, 19.458, 18.077], [-6.865, 15.918, 17.913], [-17.209, 18.648, 18.114], [-11.061, 20.436, 17.809], [-10.175, 16.832, 17.991], [-14.498, 21.457, 18.057], [-5.402, 14.514, 20.72], [-19.869, 21.523, 20.867], [-8.785, 15.426, 20.76], [-7.937, 11.852, 20.81], [-17.398, 24.099, 20.871], [-13.105, 19.737, 20.705], [-12.207, 16.224, 20.657], [-6.276, 18.013, 20.794], [-16.483, 20.583, 20.68], [-15.613, 17.154, 20.773], [-9.724, 18.859, 20.618], [-13.928, 23.21, 20.812], [-4.731, 16.407, 23.604], [-3.876, 12.919, 23.604], [-8.152, 17.279, 23.604], [-7.296, 13.791, 23.604], [-6.441, 10.302, 23.604], [-12.427, 21.639, 23.604], [-11.572, 18.151, 23.604], [-10.717, 14.663, 23.604], [-15.848, 22.511, 23.604], [-14.992, 19.023, 23.604], [-14.137, 15.535, 23.604], [-18.413, 19.895, 23.604], [-5.871, 12.337, 26.464], [-15.277, 24.546, 26.464], [-9.292, 13.209, 26.464], [-3.306, 14.953, 26.464], [-17.843, 21.93, 26.464], [-13.567, 17.57, 26.464], [-7.581, 19.314, 26.464], [-6.726, 15.826, 26.464], [-16.988, 18.442, 26.464], [-11.002, 20.186, 26.464], [-10.147, 16.698, 26.464], [-14.422, 21.058, 26.464]]}, "run_times": ["search of a film's placings with PET-MAD (168 atoms): 89 s on 16 vCPUs (AMD EPYC).", "r²SCAN+rVV10 relaxation of a slab, 5 runs (48 to 168 atoms): 72 to 805 s each on 16 vCPUs (AMD EPYC, Intel Xeon).", "r²SCAN+rVV10 levels of a slab (168 atoms): 178 s on 16 vCPUs (AMD EPYC)."]}